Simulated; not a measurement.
{"formula": "CaGaO(BO3)", "space_group": "Ccc2", "property": "quasiparticle band gap", "method": {"name": "G₀W₀ from r²SCAN, without phonons or spin–orbit coupling, but for the values that name the coupling", "program": "dft", "known_error": "In our tests on 11 crystals to which it gave over 7 eV, G₀W₀ from r²SCAN missed the measured band gap by 0.45 eV on average and by up to 0.9, and was too wide in all five oxides and too narrow in three of four fluorides."}, "notes": ["For the gap with spin–orbit coupling, each band edge is moved as the coupling moves it in r²SCAN.", "Excitons absorb light below this gap: by some tens of meV in a covalent semiconductor, by up to several tenths of an eV in an oxide, and by 1 to 4 eV where molecular ions or separate groups, such as NO₂⁻ or VO₄³⁻, hold them.", "The DFT code gives the quasiparticle levels, and our own scripts extrapolate them in plane waves and k-points and interpolate them onto a denser mesh of k-points.", "Coordinates of k are in the reciprocal axes of the conventional cell."], "structure": {"cell": {"a": 8.302, "b": 15.485, "c": 5.846}, "sites": [["Ca", "8d", 0.1421, 0.0909, 0], ["Ga", "8d", 0.0178, 0.2941, 0.2731], ["B", "8d", 0.24, 0.3917, 0.5401], ["O", "8d", 0.0368, 0.2288, 0.0182], ["O", "8d", 0.129, 0.0569, 0.5735], ["O", "8d", 0.1528, 0.3701, 0.7333], ["O", "8d", 0.1971, 0.3641, 0.3229]], "relaxed_in": "r²SCAN", "starting_structure": "a measured one from the Crystallography Open Database"}, "values": {"band_gap_eV": 7.12, "gap_type": "indirect", "valence_top_at": "zone-boundary point k = (0, 0, 0.5)", "conduction_bottom_at": "Γ", "least_direct_gap_eV": 7.21, "least_direct_gap_at": "Γ", "numerical_error_eV": 0.09, "quasiparticle_weight_at_valence_top": 0.79, "quasiparticle_weight_at_conduction_bottom": 0.86, "gap_between_the_same_states_in_r²SCAN_eV": 4.69, "gap_between_the_same_states_with_bare_exchange_eV": 14.2, "band_gap_with_spin_orbit_eV": 7.12, "gap_type_with_spin_orbit": "indirect, but nearly direct", "least_direct_gap_with_spin_orbit_eV": 7.21}, "ground_state": {"method": "r²SCAN", "program": "dft", "energy_above_hull_meV_per_atom": 10, "band_gap_eV": 4.68, "magnetic_order": "none"}, "notes_on_the_results": {"notes": ["On 27 k-points, with the screening and the empty bands cut off at 100 eV, G₀W₀'s gap is an unconverged 6.61 eV. Extrapolating the mesh, from 9 and 27 points, changes that by −0.01 eV. Extrapolating the basis, by runs with harder PAW files and cutoffs of up to 260 eV on a coarser mesh, and by a remainder that is fitted to higher cutoffs in small cells, changes it by +0.52 eV. An edge lies between the mesh's points, where the correction is interpolated. The numerical error is about ±0.09 eV, mostly from the basis.", "Spin–orbit coupling changes r²SCAN's gap by under 0.02 eV."]}, "run_times": {"this_property": ["G₀W₀@r²SCAN quasiparticle energies with their ground state, 3 runs (28 atoms): from 37 s (2 k-points, 953 bands, 100 eV screening cutoff) to 73 s (2 k-points, 1,034 bands, 105 eV screening cutoff) on 4 vCPUs, summing to 2.8 min.", "G₀W₀@r²SCAN quasiparticle energies with their ground state, 2 runs (28 atoms): 57 s (2 k-points, 1,925 bands, 165 eV screening cutoff) and 3.0 min (3×3×3 k-mesh, 953 bands, 100 eV screening cutoff) on 16 vCPUs (Intel Xeon).", "G₀W₀@r²SCAN quasiparticle energies with their ground state (28 atoms, 2 k-points, 3,693 bands, 260 eV screening cutoff): 70 s on 60 vCPUs (Intel Xeon).", "r²SCAN single point with band energies, 2 runs (28 atoms, 24 k-points): 9 s (bands at 2 k-points) and 11 s (bands at 7 k-points) on 4 vCPUs (AMD EPYC).", "r²SCAN+SOC single point with band energies (28 atoms, 24 k-points, with a search for the band edges over many further k-points): 58 s on 16 vCPUs (Intel Xeon).", "Together these used 2.7 vCPU-hours."]}}